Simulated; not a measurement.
{"formula": "Y4ScRu5", "space_group": "P4/mmm", "property": "vacancy", "of": {"defect": "Ru vacancy", "charge": 0}, "method": {"name": "r²SCAN supercell, relaxed in a fixed cell", "program": "dft", "known_error": "In 25 pure metals the vacancy's energy was 0.3 eV from the measured one on average and up to 1.1 eV off; no alloy or metallic compound was checked, and of magnetic compounds only two oxides, whose O vacancies were 0.3 and 0.9 eV too high."}, "notes": ["An element's sites are numbered in the order in which the structure lists them."], "structure": {"cell": {"a": 3.35, "c": 16.801}, "sites": [["Y", "2g", 0, 0, 0.1944], ["Y", "2g", 0, 0, 0.3981], ["Sc", "1a", 0, 0, 0], ["Ru", "1d", 0.5, 0.5, 0.5], ["Ru", "2h", 0.5, 0.5, 0.091], ["Ru", "2h", 0.5, 0.5, 0.2961]], "relaxed_in": "r²SCAN", "starting_structure": "a calculated one from the Alexandria database"}, "values": {"formation_energy_with_its_atom_put_in_its_element_eV": null, "element_as": null, "change_of_net_moment_muB": null}, "ground_state": {"method": "r²SCAN", "program": "dft", "energy_above_hull_meV_per_atom": 46, "magnetic_order": "none"}, "notes_on_the_results": {"notes": ["Its energy isn't settled. It changes the moments of atoms over 5.6 Å away by up to 0.4 μB, so either its own holes or electrons have settled far from it, or the whole supercell has turned magnetic. In a supercell of 80 atoms that repeats every 9.5 Å, the calculation gave 0.47 eV for the vacancy on Ru1, against hcp Ru (space group P6_3/mmc). The cell's net moment changed by 1.02 μB. A lone vacancy's energy in this crystal may be very different, so nothing here counts as a value. A learned potential (PET-OMat) gave DFT its first guess."]}, "run_times": {"this_property": ["The learned potential PET-OMat, relaxations of a supercell with a vacancy (79 atoms, 3 defect positions): 48 s on 16 vCPUs (Intel Xeon).", "r²SCAN relaxation in a fixed cell, 7 runs (18 k-points): from 53 s (79 atoms, 4 steps) to 8.9 min (79 atoms, spin-polarised, 4 steps) on 16 vCPUs, summing to 21 min.", "r²SCAN single point, 11 runs (79 atoms, spin-polarised): from 1.7 min (18 k-points) to 19 min (100 k-points) on 16 vCPUs (Intel Xeon), summing to 72 min.", "r²SCAN single point, 2 runs (10 atoms): 13 s (144 k-points) and 28 s (800 k-points) on 4 vCPUs (Intel Xeon).", "Together these used 25 vCPU-hours.", "Its runs, timed or not, include those on the perfect crystal, but not any shared ones behind its element's energy."]}}